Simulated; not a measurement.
{"fragment": "CH2C(CH2)N", "formula": "C3H4N", "face": "θ-CuAl₂(001)", "about": "Part of a network of reactions for the thermal atomic layer deposition of CuAl2 on itself. The slab was cut from the crystal at rev-vdW-DF2's lattice (a = 6.044, c = 4.870 Å), and is 7.1 Å thick, with its lowest 55% of atoms held and Al outermost. In rev-vdW-DF2 it had the lowest surface energy of 29 endings of 9 low-index faces that aren't polar, each in its smallest cell, at chemical potentials midway between those of the film's equilibria with its two neighbouring solids. In rev-vdW-DF2's tests of this slab with Cl, CO and an adatom, a finer k-mesh than the energies' moved an energy of adsorption by up to 0.07 eV (5.8%), a wider cell (where the site was the same) by 0.02 eV (1.8%), and more held layers by 0.10 eV (8.0%), where the percentages are of those energies' mean size. The film is taken to be this form of the crystal, though it may grow in another, or be amorphous.", "method": "Plane-wave PAW DFT. rev-vdW-DF2 made the structures and vibrations, from starts that learned potentials proposed, and r²SCAN+rVV10, optB88-vdW and RPBE are single points on those structures. optB88-vdW is close kin to rev-vdW-DF2, so their agreement shows little, and RPBE has no dispersion, so it binds large fragments too weakly. A star marks what is adsorbed. Each fragment is alone in its cell on a clean face, where a film that grows is crowded and rough. Energies are electronic, with no zero-point energy unless they say so. The slab is Al64Cu24, with its lowest 48 atoms held, in a cell of 1.46 nm² by 22.5 Å, with a dipole correction. Its k-mesh is 3×3 for structures and 3×3 for energies, which are extrapolated from a Gaussian smearing of 0.2 eV. Each energy had a search for lower electronic states. rev-vdW-DF2's also tested for a magnet, and the other methods have spin only where it found one. Free molecules and solids were relaxed in rev-vdW-DF2 too, in cells and meshes of their own, and each method has one cutoff for them and the slab. Atoms count as bonded within 1.22 times the sum of their covalent radii plus 0.1 Å, and hollows of different stacking aren't told apart. Wavenumbers are with the slab held still, so by the reduced mass the stretch of a bond to one of its atoms is too low, by up to about half where that atom is much the lighter.", "search": "The learned potential PET-MAD relaxed 112 starts, which were made by docking it at random sites. It then tried 64 changes to the lowest. Another learned potential relaxed 144 more starts. DFT relaxed 2 of the proposed structures.", "known_errors": ["Against 9 binding energies of H, O and small molecules on Ru, Rh and Ir, derived from measurements, the mean absolute error was 0.33 eV (29% of the mean size) in rev-vdW-DF2, 0.49 (43%) in r²SCAN+rVV10, 0.33 (29%) in optB88-vdW and 0.29 (25%) in RPBE. In rev-vdW-DF2, all of them were too strong. RPBE's error is mostly that of NH₃ and two alkanes, which it binds too weakly or not at all. In rev-vdW-DF2, 7 differences between them of over 0.2 eV (0.61 on average) were 25% off, and 100% had the right sign. So rev-vdW-DF2 missed our pass mark (0.2 eV and 25%, with differences under 50% off and 85% right in sign). Trends between faces are barely tested. No measured case had a halogen, a precursor or a large ligand, or was on Mo or a compound.", "A random 75 early fragments were searched again, about three times as hard and from another seed. In rev-vdW-DF2 that found a state over 0.1 eV lower (3% of a mean formation energy) in 6 of them, by at most 0.8 eV. The larger ones among them had had about 50 to 65 starts on PET-MAD, where later ones have 112."], "first_starts_that_became_something_else_on_PET-MAD": {"cyclo[C(CH2)CH2N]*": 9, "cyclo[C(N)CH2CH2]*": 2, "CH2CCH2* + N*": 2}, "formation_energy_eV": {"reaction": "3 CH4(g) + NH3(g) → CH2C(CH2)N* + 5.5 H2(g)", "rev-vdW-DF2": 1.71, "r²SCAN+rVV10": 2.04, "optB88-vdW": 1.45, "RPBE": 2.9, "range": "1.45 eV, 72% of their mean size (0.59 eV without RPBE)", "signs": "agree"}, "in_rev-vdW-DF2": {"bonded": "C to 1 Al (×2); N to 2 Al", "bonds_to_the_slab_Å": {"C1–Al(s)": [2.05], "C5–Al(s)": [2.1], "N8–Al(s)": [1.88, 1.96]}, "own_bonds_Å": {"C1–H2": 1.09, "C1–H3": 1.1, "C1–C4": 1.45, "C4–C5": 1.47, "C5–H6": 1.1, "C5–H7": 1.1, "C4–N8": 1.34}, "bader_charge_e": -2.35, "bader_charges_e": {"C1": -0.56, "H2": 0.02, "H3": 0.02, "C4": 0.48, "C5": -0.56, "H6": 0.01, "H7": 0.01, "N8": -1.77}, "work_function_eV": {"clean": 4.06, "with_it": 3.93}, "largest_move_of_a_slab_atom_Å": 1.01, "poses_and_their_eV_above_it_on_the_structures_mesh": [["C to 1 Al (×2); N to 2 Al", 0.0], ["C to 1 Al (×3); N to 2 Al", 0.52]], "structure_Å": "C1 0.00 0.00 2.36; H2 -0.85 -0.10 3.04; H3 0.65 0.85 2.62; C4 0.71 -1.23 2.04; C5 0.01 -2.50 2.21; H6 -0.78 -2.46 2.97; H7 0.69 -3.34 2.41; N8 1.88 -1.16 1.39; Al(s) -0.57 0.39 0.43; Al(s) -0.86 -3.05 0.38; Al(s) 2.42 -2.54 0.23; Al(s) 2.65 0.33 0.38"}, "notes_on_the_results": {"doubts": ["It moves an atom of the slab by 1.01 Å, so it doesn't simply lie on the face as that was cut."]}, "run_times": ["a search for a fragment's poses with the learned potential PET-MAD (96 atoms): 571 s on 16 vCPUs (AMD EPYC).", "relaxations with a learned potential, and not DFT (96 atoms): 12 s on one shared H100.", "rev-vdW-DF2 relaxation of a slab, 3 runs (88 to 96 atoms): 45 to 556 s each on 16 vCPUs (AMD EPYC, Intel Xeon).", "rev-vdW-DF2 single point on a slab, with a search for lower electronic states, 3 runs (88 to 96 atoms): 23 to 221 s each on 16 vCPUs (AMD EPYC).", "r²SCAN+rVV10 single point on a slab, with a search for lower electronic states, 2 runs (88 to 96 atoms): 96 to 250 s each on 16 vCPUs (AMD EPYC, Intel Xeon).", "optB88-vdW single point on a slab, with a search for lower electronic states, 2 runs (88 to 96 atoms): 29 to 91 s each on 16 vCPUs (AMD EPYC).", "RPBE single point on a slab, with a search for lower electronic states, 2 runs (88 to 96 atoms): 28 to 53 s each on 16 vCPUs (AMD EPYC, Intel Xeon).", "rev-vdW-DF2 force constants of an adsorbate by finite differences in the DFT code, 2 runs (96 atoms): 543 to 857 s each on 16 vCPUs (AMD EPYC)."]}